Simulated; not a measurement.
{"formula": "PdAg2Al6", "space_group": "Immm", "property": "relaxed structure and formation energy", "method": {"name": "r²SCAN", "program": "dft", "known_error": "On alloys and other crystals with few anions or none in our tests, it missed measured formation enthalpies by 0.05 eV per atom and volumes by 1.5% on average. Its competing phases and elements may have used any of our builds. Put on one zero, their energies agreed within 0.13 meV per atom in nine of ten, but about one magnetic run in fifty ended in another state."}, "notes": ["A learned potential took the relaxation's first steps, and DFT finished it. No distortion of lower symmetry was looked for, except any that an order of spins or orbitals brings, so the crystal may be unstable against one.", "The hull is built from a list of measured and predicted phases of these elements, in the same method. Most of those were relaxed by a learned potential and then loosely by DFT, which in a few left the potential's cell as it was.", "In our tests the cohesive energies of 22 transition metals missed by 0.4 eV per atom on average, and a compound carries its elements' errors in proportion.", "The states at the Fermi level are averaged over about 0.1 eV.", "A label such as Al1 counts that element's sites, in the structure's order.", "The formation energy is relative to fcc Pd (ferromagnetic in r²SCAN, unlike the real metal; the moments lower that metal by about 10 meV per Pd atom), fcc Ag and fcc Al.", "Our list of phases has no other structure of this formula, so none was compared."], "values": {"formation_energy_eV_per_atom": -0.228, "energy_above_hull_meV_per_atom": 15, "cohesive_energy_eV_per_atom": 3.72, "band_gap_eV": 0.0, "states_at_fermi_level_per_eV_per_atom": 0.32, "unenhanced_sommerfeld_coefficient_mJ_per_K2_per_mol_of_atoms": 0.75, "density_g_per_cm3": 4.96, "volume_Å3_per_atom": 18.01, "magnetic_order": "none", "dimensions_of_bonding": 3, "is_polar": false, "nearest_neighbours_Å": {"Pd–Al": 2.54, "Ag–Al": 2.62}, "neighbours": {"Pd": "8 Al (4 at 2.54 and 4 at 2.56 Å) [cube]", "Ag": "8 Al (6 at 2.62 and 2 at 2.63 Å) [cube]", "Al1": "2 Pd at 2.56 Å, 2 Ag at 2.63 Å and 6 Al (1 at 2.87, 4 at 2.96 and 1 at 3.15 Å)", "Al2": "1 Pd at 2.54 Å, 3 Ag at 2.62 Å and 6 Al at 2.94 to 3.08 Å"}, "lowest_mixture_of_other_formulas": [{"formula": "AgAl", "space_group": "Pmmn", "share_of_atoms": 0.444, "formation_energy_eV_per_atom": -0.043, "structure_is_from": "Alexandria"}, {"formula": "Pd8Al21", "space_group": "I4_1/a", "share_of_atoms": 0.403, "formation_energy_eV_per_atom": -0.556, "structure_is_from": "the Materials Project"}, {"formula": "Al", "share_of_atoms": 0.153}], "energy_above_that_mixture_meV_per_atom": 15}, "structure": {"cell": {"a": 4.235, "b": 6.024, "c": 12.706}, "sites": [["Pd", "2a", 0, 0, 0], ["Ag", "4i", 0, 0, 0.3339], ["Al", "4h", 0, 0.2617, 0.5], ["Al", "8l", 0, 0.2444, 0.1628]], "relaxed_in": "r²SCAN", "before_relaxation": {"source": "a calculated one from the Alexandria database", "space_group": "Immm", "cell": {"a": 4.262, "b": 6.116, "c": 12.744}, "sites": [["Pd", "2a", 0, 0, 0], ["Ag", "4i", 0, 0, 0.3345], ["Al", "4h", 0, 0.2634, 0.5], ["Al", "8l", 0, 0.244, 0.1631]]}}, "notes_on_the_results": {"notes": ["No lower state came from starting with parallel spins."]}, "run_times": {"relaxation_and_ground_state": ["The learned potential PET-MAD, first guess at the structure, which DFT may not use (9 atoms): 10 s on 4 vCPUs (AMD EPYC).", "r²SCAN single point, 5 runs (9 atoms): from 9 s (192 k-points, light settings) to 16 s (540 k-points) on 4 vCPUs (AMD EPYC), summing to 60 s.", "r²SCAN relaxation (9 atoms, 240 k-points, 5 steps): 9 s on 16 vCPUs (AMD EPYC).", "r²SCAN single point with band energies (9 atoms, 243 k-points, bands at 210 k-points): 8 s on 16 vCPUs (AMD EPYC).", "Together these used 9.2 vCPU-minutes."]}}